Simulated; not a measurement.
{"formula": "Ba2PdPt3", "space_group": "R-3m", "property": "orbital make-up of the electronic states", "method": {"name": "r²SCAN, with Löwdin's projections of the states", "program": "our DFT code", "known_error": "In our tests on 61 crystals, our DFT code and VASP agreed within 0.05 eV on a centre and 1 point on a share nine times in ten, but another choice of orbitals often changes a share by 10 to 60% of itself, and typically moves a centre by 0.1 eV, or by 0.3 for an early metal's d and 0.7 for a metal's p."}, "notes": ["Our DFT code projects the states on free atoms' orbitals, made orthogonal by Löwdin's method, and our own script averages over energy, so counts and shares are approximate.", "A shell's centre is the mean energy of the middle 80% of its filled states, over all its element's atoms, and its marks are the means around their 10% and 90% points. Its count includes its share of the bonds, so a formally empty shell has one too.", "Energies are from the Fermi level, and states are counted down to −12 eV, or −17 for Ba 5p. A shell may have gaps between its marks, so its centre is a mean and needn't be a level. Weight in a distant band can pull a mark far out, and the centre too.", "Densities of states are of both spins, and are converged to about 5%, except beside narrow peaks and in dips. Those at the Fermi level are averaged over about 0.1 eV, so beside a steep edge they take in its tail.", "The rest of the states lies in shells that aren't named, such as most elements' outer s, or in no orbital, as between the atoms. Most metals' empty p shells aren't projected on, so their neighbours' counts and shares take in part of that weight.", "The empty d shell of Ba is projected on for the shares, and not for the counts.", "The d shell of Ba is wide enough to take in part of the neighbours' states, so its weight at the Fermi level can be too high.", "These states are calculated without spin–orbit coupling, which would split Ba 5p and Pt 5d."], "values": {"filled_shells": {"Ba 5p": {"electrons_per_atom": 5.9, "centre_eV": -13.81, "lower_mark_eV": -14.6, "upper_mark_eV": -12.3}, "Pd 4d": {"electrons_per_atom": 9.5, "centre_eV": -2.86, "lower_mark_eV": -4.4, "upper_mark_eV": -1.5}, "Pt 5d": {"electrons_per_atom": 9.2, "centre_eV": -3.03, "lower_mark_eV": -4.7, "upper_mark_eV": -1.5}}, "states_at_the_fermi_level_per_eV_per_atom": 0.3, "mean_states_per_eV_per_atom_in_ranges_from_the_fermi_level": {"−1.5 to 0 eV": 0.47, "−0.3 to 0 eV": 0.24, "0 to 0.3 eV": 0.55, "0 to 1.5 eV": 0.45}, "shares_at_the_fermi_level_percent": {"Pt 5d": 39, "Ba 5d": 21, "Pd 4d": 8, "the rest": 32}, "states_at_the_fermi_level_per_eV_per_atom_of_its_element": {"Ba 5d": 0.2, "Pd 4d": 0.14, "Pt 5d": 0.24}}, "structure": {"cell": {"a": 5.615, "c": 14.047}, "sites": [["Ba", "6c", 0, 0, 0.376], ["Pd", "3a", 0, 0, 0], ["Pt", "9d", 0.5, 0, 0.5]], "relaxed_in": "r²SCAN", "starting_structure": "a calculated one from the Alexandria database"}, "ground_state": {"method": "r²SCAN", "program": "our DFT code", "energy_above_hull_meV_per_atom": 0, "magnetic_order": "none"}, "notes_on_the_results": {"notes": ["Within 1.5 eV of the Fermi level the density of states, per eV and atom and averaged over about 0.1 eV, is highest (1.21) at the lower end of that range. Within 1.5 eV of the Fermi level it is lowest (0.21) at +0.95 eV."]}, "run_times": {"this_property": ["Our DFT code, r²SCAN single point with density of states, 2 runs (6 atoms, 8×8×8 k-mesh, 14×14×14 k-mesh for the density of states): 15 s each on 16 vCPUs (AMD EPYC).", "Of these, the runs added for the analysis of the shells (methods run: r²SCAN) used 4.0 vCPU-minutes.", "Of these, the runs added for the analysis of the Fermi level (methods run: r²SCAN) used 4.0 vCPU-minutes.", "A calculation may also rest on runs that weren't added for it."]}}